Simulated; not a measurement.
{"formula": "Ba2SrSnO", "space_group": "Imma", "property": "surface energy and work function", "of": {"face": "(1 2 1)", "termination": "Ba (out of BaSr), with Sr (out of BaSr) at 0.17 Å and Ba2Sn2O2 at 1.96 Å beneath it as cut"}, "method": {"name": "r²SCAN+rVV10 on a slab", "program": "dft", "known_error": "In our r²SCAN tests, work functions were 0.2 eV too low on average and up to 0.7 (37 faces of 16 crystals), and five elements' mean surface energies within 21% of measurement; compounds' are untested."}, "notes": ["The surface stress is rough: in our test on one face of a metal, it went from 0.8 to 1.9 N/m with the mesh and the thickness.", "The cut isn't flat, but goes round some atoms.", "The cut breaks 9.8 Ba–Sn (3.71 to 3.81 Å), 4.9 Sr–Sn (3.82 to 4.05 Å), 2.5 Ba–O (2.70 Å) and 2.5 Sr–O (2.62 Å) bonds per nm², for the two new faces together.", "The slab is bare and stoichiometric. A learned potential (PET-OMat) chose its cut and starting positions, from which r²SCAN+rVV10 relaxed it, with its middle held. A reconstruction may have been missed, and no other thickness was tried.", "The values leave out spin–orbit coupling."], "caution": "The crystal's structure or ground state is in some doubt; see the notes after the results.", "structure": {"cell": {"a": 7.627, "b": 10.451, "c": 7.654}, "sites": [["Ba", "8g", 0.25, 0.0105, 0.25], ["Sr", "4e", 0, 0.25, 0.9766], ["Sn", "4e", 0, 0.25, 0.5057], ["O", "4a", 0, 0, 0]], "relaxed_in": "r²SCAN+rVV10", "starting_structure": "a calculated one, made by putting other elements into a structure from the Materials Project or the Crystallography Open Database and relaxing it with the learned potential PET-OMat", "slab": {"atoms": 30, "thickness_A": 11.3, "surface_cell": {"a": 7.52, "b": 10.81, "gamma": 89.9}}}, "values": {"surface_energy_J_per_m2": 0.86, "work_function_eV": 2.53, "tensile_surface_stress_averaged_over_directions_N_per_m": 0.1, "outer_atoms_move_out_from_slab_middle_A": {"Ba": -0.13}}, "ground_state": {"method": "r²SCAN+rVV10", "program": "dft", "energy_above_hull_meV_per_atom": 24, "magnetic_order": "none"}, "notes_on_the_results": {"notes": ["Another cut of this face gives 0.7 J/m².", "The remaining notes are on the crystal's structure and ground state.", "The ground state's bands, in r²SCAN+rVV10, touch or overlap only slightly, and that functional can close a real gap."]}, "run_times": {"this_property": ["The learned potential PET-OMat, first guess at the structure, which DFT may not use (10 atoms): 7 s on 4 vCPUs (AMD EPYC).", "The learned potential PET-OMat, screening and relaxations of candidate slabs, 3 runs (at most 112 atoms): from 70 s (1 face) to 7.1 min (12 faces) on 16 vCPUs (AMD EPYC), summing to 10 min.", "r²SCAN+rVV10 relaxation in a fixed cell, 6 runs (cell with vacuum): from 99 s (30 atoms, 25 k-points, 4 steps) to 11 min (60 atoms, 15 k-points, 7 steps) on 16 vCPUs (Intel Xeon), summing to 25 min.", "r²SCAN+rVV10 single point, 11 runs: from 38 s (10 atoms, 704 k-points) to 4.2 min (60 atoms, 40 k-points, cell with vacuum) on 16 vCPUs, summing to 23 min.", "Together these used 15 vCPU-hours.", "These runs were for 6 cuts of its faces together."]}}